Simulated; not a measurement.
{"formula": "Zr2Co3Ga", "space_group": "P6_3/mmc", "property": "altermagnetism and spin splitting", "method": {"name": "r²SCAN", "program": "dft", "known_error": "Its classing of a given order agreed with a second analysis for all 137 antiferromagnets in our tests, so it is as sure as the calculated order and structure."}, "notes": ["The remaining notes are on the crystal's structure and ground state.", "r²SCAN puts the magnetic metals Cr, Fe and Co too low in energy beside many of their compounds, so one that has been made can seem unstable, most of all where that element is among its competing phases.", "r²SCAN can give a metal moments that are too large, or that the real one lacks, and can choose the wrong order."], "structure": {"cell": {"a": 4.969, "c": 8.243}, "sites": [["Zr", "4f", "1/3", "2/3", 0.0708], ["Co", "6h", 0.8263, 0.6526, 0.25], ["Ga", "2a", 0, 0, 0]], "relaxed_in": "r²SCAN", "starting_structure": "a calculated one from the Materials Project"}, "values": {"is_altermagnet": false, "largest_spin_moment_within_a_sphere_μB": 1.57}, "ground_state": {"method": "r²SCAN", "program": "dft", "energy_above_hull_meV_per_atom": 44, "magnetic_order": "antiferromagnetic"}, "notes_on_the_results": {"notes": ["In the calculated order, spins are parallel out to 4.30 Å, and opposed in all of the Co–Co pairs at 4.38 Å and in none at 4.97 Å. The real crystal's pattern can be another.", "It isn't an altermagnet, since an inversion takes one spin's atoms to the other's, which makes the two spins' bands the same at every k-point. None of the orders that were searched is one."]}}